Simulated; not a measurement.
{"formula": "Cs3NaRe6(CN)6S8", "space_group": "Pmna", "property": "band gap", "method": {"name": "HSE06, without phonons or spin–orbit coupling, but for the values that name the coupling", "program": "dft", "known_error": "In our tests on 150 semiconductors to which it gave 1 to 4 eV, HSE06 missed the measured gap by 0.3 eV on average, and was up to about 1 eV too narrow in ionic ones."}, "notes": ["The change that spin–orbit coupling makes to the gap is from HSE06 made self-consistent with it.", "HSE06's band edges weren't searched for again with the coupling, so its gap with that may really be narrower.", "In our tests on 16 gaps under 4 eV, HSE06 with the coupling was 0.2 eV narrower than measured on average, and it can be 1 eV narrower in an ionic crystal."], "caution": "The crystal's structure or ground state is in some doubt; see the notes after the results.", "structure": {"cell": {"a": 11.295, "b": 8.891, "c": 13.512}, "sites": [["Cs", "2a", 0, 0, 0], ["Cs", "4g", 0.25, 0.4286, 0.25], ["Na", "2d", 0, 0.5, 0], ["Re", "4h", 0, 0.0759, 0.373], ["Re", "8i", 0.1153, 0.1362, 0.5348], ["C", "4h", 0, 0.1851, 0.2348], ["C", "8i", 0.2444, 0.2823, 0.9336], ["N", "4h", 0, 0.2611, 0.1643], ["N", "8i", 0.1607, 0.3569, 0.9228], ["S", "4h", 0, 0.1837, 0.6827], ["S", "4h", 0, 0.3224, 0.4478], ["S", "8i", 0.2127, 0.0686, 0.3818]], "relaxed_in": "r²SCAN", "starting_structure": "a calculated one from the Open Quantum Materials Database"}, "values": {"band_gap_eV": 2.95, "gap_type": "direct", "valence_top_at": "Γ", "conduction_bottom_at": "Γ", "least_direct_gap_eV": 2.95, "band_gap_with_spin_orbit_eV": 2.77, "least_direct_gap_with_spin_orbit_eV": 2.77}, "ground_state": {"method": "r²SCAN", "program": "dft", "energy_above_hull_meV_per_atom": 22, "band_gap_eV": 2.35, "band_gap_with_spin_orbit_eV": 2.2, "magnetic_order": "none"}, "notes_on_the_results": {"notes": ["The remaining notes are on the crystal's structure and ground state.", "The ground state's band edges weren't searched for again with spin–orbit coupling, so its gap with that may be too wide."]}, "run_times": {"this_property": ["HSE06 single point with band energies (60 atoms, 4 k-points, bands at 9 k-points): 66 s on 32 vCPUs (AMD EPYC).", "HSE06 single point (60 atoms, 4 k-points): 27 s on 32 vCPUs (AMD EPYC).", "HSE06+SOC single point (60 atoms, 4 k-points): 2.7 min on 32 vCPUs (AMD EPYC).", "Together these used 2.2 vCPU-hours."]}}